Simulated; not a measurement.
{"formula": "Ni2RhZn", "space_group": "I4/mmm", "property": "optical response and colour of a metal", "method": {"name": "r²SCAN", "program": "dft", "known_error": "In our tests on 21 metals, its reflectance near 633 nm missed the measured one by 4 percentage points in the median, but by 19 to 28 in copper, TiN and AuAl₂, and in an earlier test by 38 in VN."}, "notes": ["The spectrum is that of independent particles, without local fields or spin–orbit coupling. The free electrons' damping isn't calculated, but taken as 0.1 eV. The transitions between bands are smeared by 0.1 eV, and their lifetimes, which would smooth peaks and dips, are left out.", "A reflectance is a flat surface's at normal incidence, and the colour is that of its mirror reflection in daylight. They and ε are means over polarisations. The film is free-standing and has that mean ε, and the sunlight is AM1.5G. The sphere is far smaller than the wavelength, and a value for a range is a mean over photon energy.", "These are the figures of the magnetic order that is given, and can change much with that order. The plasma energy and colour can be far off if the moments are false.", "The lowest plasmon is taken as the first energy at which ε₁ rises through zero with an ε₂ under 2, or under 5 if that zero is sharp.", "The remaining notes are on the crystal's structure and ground state.", "r²SCAN can give a metal moments that are too large, or that the real one lacks, and can choose the wrong order."], "values": {"unscreened_plasma_energy_of_free_electrons_eV": 4.72, "least_unscreened_plasma_energy_over_polarisations_eV": 4.09, "polarisation_of_plasmon_and_onset": "across c", "lowest_plasmon_eV": null, "interband_onset_eV": null, "reflectance_percent": {"450 nm": 62, "550 nm": 69, "633 nm": 69, "650 nm": 69}, "permittivity_at_633_nm": {"ε1": -13, "ε2": 32}, "interband_ε2": {"0.5 eV": 60, "0.75 eV": 53, "1 eV": 44, "1.25 eV": 38, "1.5 eV": 38, "2 eV": 30, "3 eV": 11, "5 eV": 5.9}, "plasmonic_quality_−ε1/ε2_at_633_nm": 0.41, "colour_CIELAB": {"L*": 86, "a*": -2, "b*": 5, "C*": 6}, "sunlight_absorbed_by_an_opaque_piece_percent": 33, "daylight_through_a_10_nm_film_percent": 17, "width_of_hyperbolic_range_eV": 0.0, "absorption_of_a_small_sphere_in_water_um2_per_um3": {"400 to 700 nm": 14, "700 to 1350 nm": 3.5}, "mean_interband_ε2_from_800_to_2500_nm": 45}, "structure": {"cell": {"a": 3.629, "c": 7.282}, "sites": [["Ni", "4d", 0, 0.5, 0.25], ["Rh", "2a", 0, 0, 0], ["Zn", "2b", 0, 0, 0.5]], "relaxed_in": "r²SCAN", "starting_structure": "a calculated one from the Alexandria database"}, "ground_state": {"method": "r²SCAN", "program": "dft", "energy_above_hull_meV_per_atom": 85, "magnetic_order": "ferromagnetic"}, "notes_on_the_results": {"notes": ["The free electrons' plasma energy is 4.72 eV (5.0 across c and 4.1 along c). The plasmon is given for light polarised across c, where the crystal conducts best. That polarisation's ε₁ first rises through zero at 8.61 eV, but with an ε₂ of 2.9 that is too damped to count as a plasmon. With such a loss a zero counts only if its width is under a fifth of its energy, and this one's width is 5.32 eV. That polarisation has no plasmon up to 24 eV.", "For light polarised across c, the ε₂ of the transitions between bands is already over 1 at 0.3 eV, the lowest energy that is looked at, so no onset is given.", "The absorption of a small sphere of it in water has no strong, clear peak between 0.5 and 5 eV, but rises to 82 μm² per μm³ by 5 eV. The sphere's plasmon needs ε₁ near −3.5 and a small ε₂.", "From 0.68 eV to 1.72 eV, ε₁ is negative for one polarisation and positive for another, and that is the widest of several such stretches. But to count as hyperbolic it has to be larger in size than ε₂ in both, and no such range is 0.05 eV wide. Within that stretch it comes nearest at 1.13 eV, where ε is −14 + 40i across c and 14 + 40i along c."]}, "run_times": {"this_property": ["r²SCAN single point with independent-particle optics (4 atoms, 4,500 k-points, 2,250-point k-mesh for the optics, 67 bands, k·p interpolation between the k-points, spin-polarised): 3.5 min on 4 vCPUs (Intel Xeon)."]}}